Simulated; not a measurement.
{"formula": "C6H6ClCuNO3", "space_group": "P-1", "property": "relaxed structure and formation energy", "method": {"name": "r²SCAN+rVV10", "program": "dft", "known_error": "On molecular and organic crystals with hydrogen in our tests, none with a Hubbard U, it put 14 formation energies 0.1 eV per atom below their measured enthalpies, and made volumes 5% too small, on average. Its competing phases and elements may have used any of our builds. Put on one zero, their energies agreed within 0.13 meV per atom in nine of ten, but about one magnetic run in fifty ended in another state."}, "notes": ["The hull is built from a list of measured and predicted phases of these elements, in the same method. Most of those were relaxed by a learned potential and then loosely by DFT, which in a few left the potential's cell as it was.", "In our tests the cohesive energies of 22 transition metals missed by 0.4 eV per atom on average, and a compound carries its elements' errors in proportion.", "The formation energy leaves out zero-point energy, which matters with so much hydrogen.", "An organic compound can lie far above the hull and still keep, since its bonds change only over high barriers.", "The groups are judged by their atoms' distances, and leave out bonds to metals.", "A label such as N1 counts that element's sites, in the structure's order.", "The formation energy is relative to N₂ molecules, H₂ molecules, fcc Cu, graphite, O₂ molecules and Cl₂ molecules.", "Our list of phases has no other structure of this formula, so none was compared.", "r²SCAN binds monovalent Cu in oxides too weakly against divalent Cu and the metal, by about 0.1 eV for each Cu atom in our test against measurement. So it makes Cu₂O unstable against CuO and Cu, though the real one is stable. r²SCAN binds monovalent Cu in halides too weakly against divalent Cu and the metal, by 0.3 to 0.5 eV for each Cu atom in our tests against measurement. So it makes the real CuCl, CuBr and CuI unstable, and halides with less Cu too stable.", "Without a U, the gap in r²SCAN+rVV10 of a compound with moments on an open d shell can be several times too narrow.", "r²SCAN+rVV10 can choose the wrong magnetic order, or give one to a crystal that really has none."], "caution": "Some of these results are doubtful; see the notes after them.", "structure": {"cell": {"a": 7.304, "b": 9.684, "c": 11.587, "alpha": 110.93, "beta": 103.81, "gamma": 97.27}, "sites": [["N", "2i", 0.2682, 0.3885, 0.1144], ["N", "2i", 0.228, 0.6071, 0.8782], ["H", "2i", 0.2192, 0.1636, 0.7016], ["H", "2i", 0.1877, 0.174, 0.5663], ["H", "2i", 0.1847, 0.1787, 0.9614], ["H", "2i", 0.1618, 0.0339, 0.1012], ["H", "2i", 0.1524, 0.521, 0.5611], ["H", "2i", 0.1447, 0.4038, 0.7183], ["H", "2i", 0.3356, 0.9571, 0.8825], ["H", "2i", 0.3533, 0.5894, 0.277], ["H", "2i", 0.3414, 0.4623, 0.4295], ["H", "2i", 0.3088, 0.8197, 0.0276], ["H", "2i", 0.522, 0.0659, 0.6346], ["H", "2i", 0.5097, 0.1688, 0.5538], ["Cu", "2i", 0.1456, 0.8784, 0.3957], ["Cu", "2i", 0.2495, 0.4989, 0.9971], ["C", "2i", 0.2181, 0.236, 0.0655], ["C", "2i", 0.2049, 0.1569, 0.1428], ["C", "2i", 0.2725, 0.8285, 0.6232], ["C", "2i", 0.1886, 0.5922, 0.6634], ["C", "2i", 0.1839, 0.5256, 0.7505], ["C", "2i", 0.2464, 0.7494, 0.7103], ["C", "2i", 0.2471, 0.2379, 0.276], ["C", "2i", 0.2332, 0.1573, 0.3636], ["C", "2i", 0.2896, 0.8342, 0.8432], ["C", "2i", 0.3125, 0.467, 0.2426], ["C", "2i", 0.3047, 0.3955, 0.3263], ["C", "2i", 0.2761, 0.7594, 0.9237], ["O", "2i", 0.1265, 0.1245, 0.6144], ["O", "2i", 0.1539, 0.7686, 0.5081], ["O", "2i", 0.4076, 0.9435, 0.6709], ["O", "2i", 0.1404, 1.0198, 0.3091], ["O", "2i", 0.3131, 0.2314, 0.4838], ["O", "2i", 0.4, 0.8584, 0.3851], ["Cl", "2i", 0.0446, 0.6715, 0.1364], ["Cl", "2i", 0.4535, 0.3247, 0.8692]], "relaxed_in": "r²SCAN+rVV10", "before_relaxation": {"source": "a measured one from the Crystallography Open Database", "space_group": "P-1", "cell": {"a": 7.583, "b": 10.52, "c": 11.216, "alpha": 108.02, "beta": 100.59, "gamma": 105.67}, "sites": [["N", "2i", 0.2385, 0.3758, 0.1049], ["N", "2i", 0.256, 0.6034, 0.8742], ["H", "2i", 0.0921, 0.0822, 0.6523], ["H", "2i", 0.1438, 0.2253, 0.668], ["H", "2i", 0.1722, 0.1914, 0.9605], ["H", "2i", 0.1824, 0.0548, 0.0847], ["H", "2i", 0.1935, 0.5576, 0.5703], ["H", "2i", 0.2092, 0.4406, 0.7119], ["H", "2i", 0.2801, 0.9128, 0.8751], ["H", "2i", 0.2985, 0.5324, 0.2737], ["H", "2i", 0.306, 0.4035, 0.4049], ["H", "2i", 0.3069, 0.7897, 0.01], ["H", "2i", 0.4806, 0.0523, 0.6201], ["H", "2i", 0.499, 0.1525, 0.5614], ["Cu", "2i", 0.1931, 0.865, 0.3788], ["Cu", "2i", 0.2497, 0.4934, 0.9926], ["C", "2i", 0.2016, 0.2348, 0.051], ["C", "2i", 0.2058, 0.1518, 0.125], ["C", "2i", 0.2111, 0.8288, 0.6171], ["C", "2i", 0.2133, 0.6062, 0.6591], ["C", "2i", 0.2243, 0.5368, 0.7448], ["C", "2i", 0.232, 0.7491, 0.7066], ["C", "2i", 0.245, 0.2139, 0.2589], ["C", "2i", 0.2513, 0.1277, 0.3446], ["C", "2i", 0.2663, 0.817, 0.8399], ["C", "2i", 0.2752, 0.4351, 0.2353], ["C", "2i", 0.2798, 0.3585, 0.3147], ["C", "2i", 0.2799, 0.742, 0.9202], ["O", "2i", 0.0645, 0.1411, 0.6208], ["O", "2i", 0.2004, 0.765, 0.4983], ["O", "2i", 0.2021, 0.9487, 0.6663], ["O", "2i", 0.2121, 0.9956, 0.2851], ["O", "2i", 0.2935, 0.1916, 0.4653], ["O", "2i", 0.4493, 0.8656, 0.374], ["Cl", "2i", 0.0578, 0.6547, 0.1395], ["Cl", "2i", 0.4605, 0.342, 0.8653]]}}, "values": {"formation_energy_eV_per_atom": -0.452, "energy_above_hull_meV_per_atom": 192, "cohesive_energy_eV_per_atom": 4.84, "band_gap_eV": 1.17, "gap_is_direct": true, "least_direct_gap_eV": 1.17, "density_g_per_cm3": 2.2, "volume_Å3_per_atom": 10.04, "magnetic_order": "antiferromagnetic", "kind_of_order_is_decided_in_this_method": true, "net_moment_μB_per_formula_unit": 0.0, "covalent_groups_of_non_metals_per_formula_unit": {"C6H4NO2": 1, "H2O": 1}, "dimensions_of_bonding": 3, "is_polar": false, "nearest_neighbours_Å": {"H–O": 0.98, "H–C": 1.08, "C–O": 1.24, "N–C": 1.34, "C–C": 1.38, "Cu–O": 1.92, "N–Cu": 2.0, "H–Cl": 2.17, "Cu–Cl": 2.33}, "neighbours": {"N1 and N2": "2 C at 1.34 Å (119° apart) and 1 Cu at 2.00 Å", "H1": "1 O at 0.98 Å, facing 1 Cl at 2.17 Å (O–H···Cl 156°)", "H2 and H11": "1 O at 1.00 Å, facing 1 O at 1.60 to 1.65 Å (O–H···O 169 to 177°)", "H3, H4, H5, H6, H7, H8, H9 and H10": "1 C at 1.08 Å", "H12": "1 O at 0.98 Å, facing 1 O at 1.76 Å (O–H···O 162°)", "Cu1": "4 O at 1.92 to 1.97 Å and 1 Cl at 2.80 Å [distorted CuO₄Cl square pyramid; 1 more O at 2.84 Å]", "Cu2": "2 N at 2.00 Å (179° apart) and 4 Cl (2 at 2.33 to 2.36 and 2 at 2.68 to 2.74 Å) [CuN₂Cl₄ octahedron, uneven bonds]", "C1, C5, C10 and C12": "1 H at 1.08 Å, 1 N at 1.34 Å and 1 C at 1.38 to 1.39 Å (N–C–C 122 to 123°)", "C2, C4, C9 and C11": "1 H at 1.08 Å and 2 C at 1.38 to 1.39 Å (C–C–C 119°)", "C3 and C8": "2 O at 1.24 to 1.28 Å (126 to 128° apart) and 1 C at 1.50 Å", "C6 and C7": "3 C at 1.39 to 1.50 Å", "O1 and O6": "2 H at 0.98 to 1.00 Å (105 to 107° apart) and 1 Cu at 1.92 to 1.96 Å", "O2 and O4": "1 C at 1.26 to 1.28 Å and 1 Cu at 1.95 to 1.97 Å (C–O–Cu 120 to 124°)", "O3 and O5": "1 C at 1.24 to 1.26 Å", "Cl1": "3 Cu (1 at 2.33, 1 at 2.74 and 1 at 2.80 Å)", "Cl2": "1 H at 2.17 Å (bonded to another atom) and 2 Cu at 2.36 and 2.68 Å (Cu–Cl–Cu 92°)"}, "shortest_distances_of_other_pairs_Å": {"Cu–C": 2.81, "Cu–Cu": 3.64}, "lowest_mixture_of_other_formulas": [{"formula": "NH4Cl", "space_group": "P-43m", "share_of_atoms": 0.333, "formation_energy_eV_per_atom": -0.706, "structure_is_from": "the Materials Project"}, {"formula": "C", "share_of_atoms": 0.278}, {"formula": "CO2", "space_group": "Pa-3", "share_of_atoms": 0.167, "formation_energy_eV_per_atom": -1.384, "structure_is_from": "the Materials Project"}, {"formula": "H2O", "space_group": "R-3", "share_of_atoms": 0.167, "formation_energy_eV_per_atom": -1.067, "structure_is_from": "the Materials Project"}, {"formula": "Cu", "share_of_atoms": 0.056}], "energy_above_that_mixture_meV_per_atom": 192}, "measured": ["The calculation began from the structure of COD 4338095 (Liu et al., Inorganic chemistry, 2014, doi:10.1021/ic5001232)."], "notes_on_the_results": {"notes": ["DFT reaches this structure both by itself and after a learned potential has taken the relaxation's first steps. No distortion of lower symmetry was looked for, except any that an order of spins or orbitals brings, so the crystal may be unstable against one.", "The crystal's relaxation moved far from the starting structure.", "Its volume ends 8% smaller and its cell's b ends 8% shorter than in the measured structure from which it began.", "Through its 4 O and 1 Cl, Cu1 shares corners with 2 Cu (Cu–Cl–Cu 129 to 132°). Through its 2 N and 4 Cl, Cu2 shares edges with 2 Cu, and corners with 2 Cu (Cu–Cl–Cu 129 to 132°). That count leaves out C.", "The band gap is direct, at the zone-boundary point k = (0, 0.5, 0). The valence bands are as high at the zone-boundary point k = (0, 0.5, −0.5), to within 0.01 eV. Here k is in the reciprocal axes of the conventional cell."]}, "run_times": {"relaxation_and_ground_state": ["The learned potential PET-MAD, first guess at the structure, which DFT may not use (72 atoms): 60 s on 4 vCPUs (AMD EPYC).", "r²SCAN+rVV10 single point, 49 runs: from 11 s (72 atoms, 16 k-points, light settings) to 85 s (72 atoms, 96 k-points, spin-polarised) on 16 vCPUs (AMD EPYC), summing to 27 min.", "r²SCAN+rVV10 relaxation, 9 runs (72 atoms, spin-polarised): from 25 s (18 k-points, 2 steps) to 3.3 min (60 k-points, 6 steps) on 16 vCPUs (AMD EPYC), summing to 13 min.", "r²SCAN+rVV10 relaxation, unconverged (72 atoms, 12 k-points, spin-polarised, 30 steps): 36 min on 16 vCPUs (AMD EPYC).", "r²SCAN+rVV10 single point with band energies, 2 runs (72 atoms, 60 k-points, spin-polarised): 2.1 min (bands at 29 k-points) and 3.6 min (bands at 86 k-points) on 16 vCPUs (AMD EPYC).", "Together these used 22 vCPU-hours."]}}